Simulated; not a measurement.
{"formula": "BaTaF7", "space_group": "P2_1/m", "property": "Seebeck coefficient against doping and temperature", "of": {"carriers": "electrons"}, "method": {"name": "Boltzmann equation at a constant relaxation time, on HSE06's bands with spin–orbit coupling, as our own script fitted them to its levels and r²SCAN's", "program": "The DFT code and BoltzTraP2 26.3.1", "known_error": "In our only tests with gaps over 1 eV in r²SCAN, on three oxides and TiCoSb, whose gaps reach 2.2 eV, it fell short of all 14 measured coefficients, typically by a third."}, "notes": ["BoltzTraP2 interpolated the bands from 53 k-points that symmetry leaves distinct, and misses further points near the edges by about 1 meV.", "Each mass is that of one parabolic band with as many electrons and the same conductivity or Seebeck coefficient.", "The values without an axis are for grains of all orientations side by side. In so low a symmetry the axes are the conductivity's principal ones, which are found anew at each doping and temperature.", "While one sign of carrier conducts, the coefficient depends on how the relaxation time changes with energy, and not on its length. The second set of values has scattering in proportion to the density of states, which in doped crystals missed measurements by more, nearly always falling short, and sometimes had the wrong sign.", "Doping only moves the Fermi level in the static crystal's bands, which is crude at 10²¹ per cm³. Phonon drag and polarons are left out, and whether the crystal can be so doped or so heated isn't calculated.", "The remaining notes are on the crystal's structure and ground state.", "The gap of a halide in r²SCAN is typically 25 to 35% too narrow, by our tests."], "caution": "Some of these results are doubtful; see the notes after them.", "values": {"net_doping_per_cm3": [1e+18, 1e+19, 1e+20, 1e+21], "seebeck_coefficient_microvolt_per_K": {"300 K": [-770, -572, -373, -174], "600 K": [-818, -619, -421, -220], "900 K": [-841, -643, -444, -244]}, "seebeck_coefficient_with_scattering_by_density_of_states_microvolt_per_K": {"300 K": [-715, -517, -319, -127], "600 K": [-788, -590, -391, -192], "900 K": [-820, -622, -423, -223]}, "seebeck_coefficient_by_axis_microvolt_per_K": {"best conducting": {"300 K": [-769, -571, -372, -174], "600 K": [-813, -614, -415, -214], "900 K": [-833, -635, -436, -235]}, "second": {"300 K": [-770, -571, -373, -174], "600 K": [-821, -623, -424, -224], "900 K": [-846, -648, -449, -249]}, "third": {"300 K": [-775, -576, -378, -181], "600 K": [-839, -640, -442, -244], "900 K": [-869, -670, -472, -273]}}, "conductivity_over_relaxation_time_1e18_per_ohm_m_s": {"300 K": [0.0014, 0.014, 0.14, 1.2], "600 K": [0.00059, 0.0059, 0.058, 0.53], "900 K": [0.00035, 0.0035, 0.035, 0.33]}, "conductivity_over_relaxation_time_by_axis_1e18_per_ohm_m_s": {"best conducting": {"300 K": [0.0025, 0.025, 0.25, 2.1], "600 K": [0.0011, 0.011, 0.1, 0.95], "900 K": [0.00061, 0.0061, 0.061, 0.56]}, "second": {"300 K": [0.0012, 0.012, 0.12, 1.0], "600 K": [0.00053, 0.0053, 0.052, 0.48], "900 K": [0.00032, 0.0032, 0.032, 0.3]}, "third": {"300 K": [0.00039, 0.0039, 0.038, 0.33], "600 K": [0.00018, 0.0018, 0.018, 0.17], "900 K": [0.00012, 0.0012, 0.012, 0.12]}}, "fermi_level_above_the_conduction_band_bottom_eV": {"300 K": [-0.19, -0.13, -0.07, 0.0], "600 K": [-0.43, -0.31, -0.19, -0.07], "900 K": [-0.69, -0.51, -0.33, -0.15]}, "conductivity_mass_in_electron_masses": {"300 K": [20, 20, 21, 24], "600 K": [48, 48, 48, 53], "900 K": [80, 80, 81, 86]}, "seebeck_mass_in_electron_masses": {"300 K": [8.5, 8.5, 8.4, 7.7], "600 K": [6.2, 6.2, 6.1, 5.7], "900 K": [4.9, 4.9, 4.9, 4.6]}, "highest_power_factor_over_relaxation_time_1e10_W_per_m_K2_s": {"300 K": 3.6, "600 K": 2.6, "900 K": 1.9}, "doping_at_that_power_factor_per_cm3": {"300 K": 8e+20, "600 K": 1e+21, "900 K": 1e+21}, "seebeck_coefficient_at_that_power_factor_microvolt_per_K": {"300 K": -194, "600 K": -220, "900 K": -244}, "gap_of_these_bands_eV": 7.94}, "structure": {"cell": {"a": 4.991, "b": 7.509, "c": 7.006, "beta": 94.13}, "sites": [["Ba", "2e", 0.0342, 0.25, 0.3112], ["Ta", "2e", 0.4571, 0.25, 0.7823], ["F", "2e", 0.1585, 0.25, 0.9423], ["F", "2e", 0.5811, 0.25, 0.5185], ["F", "2e", 0.6251, 0.25, 0.0443], ["F", "4f", 0.1986, 0.0798, 0.6463], ["F", "4f", 0.332, 0.5363, 0.2107]], "relaxed_in": "r²SCAN", "starting_structure": "a guess, made by putting other elements into another crystal's structure, and relaxing or resizing it with learned potentials"}, "ground_state": {"method": "r²SCAN", "program": "dft", "energy_above_hull_meV_per_atom": 7, "magnetic_order": "none"}, "notes_on_the_results": {"notes": ["The electrons are so heavy that they may hop rather than move in bands, which the calculation assumes.", "The bands are r²SCAN's, corrected by a fit to HSE06's own levels at 39 k-points. Near the edges the fit misses a point that is left out of it by about 3 meV, on average.", "The bands have a gap of 7.94 eV, against a gap of 6.36 eV in r²SCAN with spin–orbit coupling.", "Within 0.3 eV of their bottom, the conduction bands have minima at the zone-boundary point k = (0, 0, 0.5) (one valley), at the zone-boundary point k = (0.5, 0.5, −0.5) (one valley, 0.05 eV higher), at the zone-boundary point k = (0.5, 0, −0.5) (one valley, 0.07 eV higher), at a point near k = (0.32, 0.25, −0.38) (one valley, 0.17 eV higher) and further off at other points. Here k is in the reciprocal axes of the conventional cell. Valleys with a barrier of under 15 meV between them count as one.", "The highest power factor is sought among the dopings of 10¹⁷ to 10²¹ per cm³ that give the coefficient the carriers' own sign, and leave the Fermi level within 0.5 eV of the gap. At 600 and 900 K it is still rising at one of those limits.", "The remaining notes are on the crystal's structure and ground state.", "The crystal lies 7 meV per atom above another structure of this formula, one from the Materials Project in space group Pa-3."]}, "run_times": {"this_property": ["r²SCAN+SOC single point with band energies, 4 runs (18 atoms, 45 k-points): from 12 s (bands at 4 k-points) to 53 s (bands at 53 k-points) on 16 vCPUs (Intel Xeon), summing to 2.1 min.", "Gaussian-process model of a hybrid's correction to the bands, 3 runs: 1 to 2 s each on 4 vCPUs (AMD EPYC), summing to 5 s.", "HSE06+SOC single point with band energies, 2 runs (18 atoms, 16 k-points, light settings): 2.2 min (bands at 12 k-points) and 3.5 min (bands at 18 k-points) on 16 vCPUs (Intel Xeon).", "BoltzTraP2, band interpolation and Boltzmann transport (18 atoms, 20 bands, 53 irreducible k-points): 7 s on 4 vCPUs (AMD EPYC).", "BoltzTraP2, band interpolation and search for valleys (18 atoms, 20 bands, 53 irreducible k-points): 2 s on 4 vCPUs (AMD EPYC).", "Together these used 2.1 vCPU-hours."]}}